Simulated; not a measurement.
{"material": "amorphous Ga₀.₇Y₀.₃O₁.₅ on GaN", "family": "amorphous insulators on GaN and silicon carbide", "design": {"channel": "GaN", "host": "Ga", "guest": "Y", "share": 0.3, "nitrogen": 0}, "what": "one cell of amorphous Ga₀.₇Y₀.₃O₁.₅", "formula": "Ga32Y14O69", "method": "Quenched from the melt with the learned potential PET-MAD, which also gave the vibrations, and relaxed with its cell in r²SCAN (our DFT code). The gap with vibrations is from one snapshot, so its difference from the gap at rest is noisy. A gap is at Γ. It passes over one filled level for every 20 anions, and up to as many empty ones that are spread over fewer than ten atoms. The optical permittivity is from r²SCAN in VASP.", "check_against_measurements": {"summary": "Barriers for holes were compared with 18 photoemission values from three groups, mostly of simple oxides on GaN. A change of insulator within one group's values was 0.63 eV off, against 1.03 eV for predicting no change, but among the metal oxides alone it was hardly better than predicting no change. Barriers for electrons failed the same check (1.6 eV off, no better than no change), and oxynitrides, the interface's own dipole and the other properties are unchecked.", "properties": {"barrier for holes": {"bar": "missed, with an error in a change of 0.63 eV, where 0.5 was allowed and predicting no change gives 1.03", "least_change_taken_as_resolved": "0.65 eV"}}, "failed": {"barrier for electrons": "an error in a change of 1.63 eV, against a bar of 0.50 and 1.60 for predicting no change"}}, "known_limit": "Against 12 measured cases on GaN and SiC, ten of this method's conduction edges were within about 0.8 eV, as often high as low. MgO's was about 3 eV too low, and that of an oxide of Al and Ti 1.5 eV too high. So a change in the barrier for electrons between insulators was no better than predicting none.", "caveats": ["By our own rule, a cell is partly crystallised if its cations' strongest Bragg peak is over half a perfect crystal's. Glassy ones have 0.15 to 0.4 of it, and some lie between.", "The hybrid's gaps of these glasses can miss those of real films by about 2 eV either way. Silica's is 9.9 eV against a measured 8.9 (Afanas'ev and Stesmans, 2000), and MgO's barriers on GaN are 2.3 eV for holes and 0.1 for electrons, against a measured 1.2 and 2.8 (Supardan and colleagues, 2019)."], "quench_ps": 14.7, "partly_crystallised": false, "density_g_cm3": 4.799, "optical_permittivity_zz": 3.363, "gap_ev": {"r2scan": 3.318, "hse06": 4.435, "dielectric_dependent_pbe0": 5.643, "dielectric_dependent_pbe0_with_vibrations": 5.4}, "cations": {"Ga": {"anions_around": 4.125, "median_bond_angstrom": 1.855}, "Y": {"anions_around": 6.571, "median_bond_angstrom": 2.31}}, "largest_force_left_ev_angstrom": 0.052, "structure_from_learned_potential": {"lattice_angstrom": [[11.681, 0.0, 0.0], [0.0, 11.681, 0.0], [0.0, 0.0, 11.681]], "sites_fractional": [["O", 0.1185, 0.7197, 0.8538], ["Ga", 0.4812, 0.057, 0.8599], ["O", 0.6495, 0.2503, 0.0431], ["O", 0.9935, 0.7739, 0.6473], ["Ga", 0.0354, 0.9302, 0.6464], ["O", 0.628, 0.157, 0.3017], ["Y", 0.7772, 0.4338, 0.742], ["Y", 0.5071, 0.9237, 0.582], ["Ga", 0.5413, 0.8049, 0.8572], ["O", 0.3286, 0.5059, 0.5336], ["O", 0.3939, 0.3982, 0.7323], ["Ga", 0.8656, 0.9875, 0.8203], ["O", 0.8287, 0.3772, 0.9122], ["Y", 0.6289, 0.9459, 0.1387], ["O", 0.2049, 0.1897, 0.6127], ["Y", 0.2176, 0.3933, 0.6824], ["Ga", 0.8359, 0.2993, 0.5199], ["Ga", 0.1491, 0.2226, 0.465], ["O", 0.7155, 0.2652, 0.6258], ["Y", 0.4578, 0.5429, 0.8495], ["O", 0.1898, 0.8748, 0.26], ["O", 0.3171, 0.9151, 0.6541], ["O", 0.2105, 0.6851, 0.0793], ["O", 0.5234, 0.6109, 0.403], ["O", 0.8999, 0.4532, 0.1448], ["Y", 0.8281, 0.1963, 0.9778], ["O", 0.7417, 0.7498, 0.5508], ["O", 0.0644, 0.1348, 0.3679], ["Ga", 0.7407, 0.8955, 0.4433], ["O", 0.7722, 0.1153, 0.8025], ["O", 0.8049, 0.398, 0.4044], ["Ga", 0.922, 0.9589, 0.0659], ["O", 0.425, 0.3776, 0.9859], ["O", 0.2145, 0.4343, 0.0716], ["O", 0.7766, 0.0217, 0.0636], ["O", 0.2893, 0.2507, 0.3876], ["O", 0.0251, 0.5155, 0.9792], ["Ga", 0.6346, 0.6641, 0.625], ["Y", 0.2554, 0.8575, 0.8348], ["O", 0.8423, 0.1501, 0.4778], ["O", 0.0078, 0.0451, 0.1719], ["Ga", 0.352, 0.3983, 0.423], ["Ga", 0.5914, 0.2679, 0.1883], ["O", 0.1262, 0.3753, 0.5039], ["Ga", 0.7846, 0.7123, 0.8595], ["Ga", 0.7699, 0.1033, 0.6352], ["Y", 0.4486, 0.1361, 0.3791], ["O", 0.9476, 0.5937, 0.4672], ["O", 0.8962, 0.8529, 0.4367], ["O", 0.619, 0.8166, 0.9924], ["O", 0.0901, 0.3289, 0.2339], ["Ga", 0.6347, 0.6771, 0.0689], ["O", 0.4028, 0.7348, 0.8546], ["O", 0.6798, 0.0006, 0.5552], ["Ga", 0.8664, 0.5032, 0.9964], ["Ga", 0.5572, 0.3097, 0.9304], ["O", 0.7673, 0.625, 0.9947], ["O", 0.5328, 0.1963, 0.8242], ["O", 0.9175, 0.382, 0.6213], ["O", 0.7754, 0.9725, 0.301], ["Ga", 0.8138, 0.3796, 0.2484], ["Ga", 0.1548, 0.6027, 0.9554], ["O", 0.2974, 0.7479, 0.4431], ["Ga", 0.0513, 0.3947, 0.0904], ["Ga", 0.8996, 0.7253, 0.5262], ["O", 0.6555, 0.5101, 0.603], ["O", 0.584, 0.864, 0.406], ["O", 0.6403, 0.691, 0.7879], ["O", 0.8731, 0.6041, 0.7823], ["Y", 0.3586, 0.5888, 0.149], ["O", 0.9619, 0.0473, 0.9337], ["Y", 0.523, 0.2904, 0.6613], ["O", 0.1212, 0.9756, 0.7683], ["Ga", 0.0137, 0.1933, 0.217], ["Ga", 0.5555, 0.7384, 0.3181], ["O", 0.4449, 0.2332, 0.2154], ["Y", 0.2773, 0.3017, 0.1943], ["O", 0.8993, 0.0039, 0.6651], ["O", 0.1113, 0.9359, 0.5079], ["O", 0.5398, 0.9372, 0.7736], ["Ga", 0.2774, 0.3756, 0.9337], ["O", 0.6622, 0.7499, 0.2053], ["Ga", 0.3495, 0.0325, 0.0851], ["Ga", 0.2532, 0.8778, 0.5154], ["O", 0.6056, 0.4167, 0.8235], ["Ga", 0.0217, 0.6558, 0.7477], ["O", 0.5096, 0.5908, 0.0379], ["Ga", 0.3022, 0.0819, 0.6708], ["O", 0.3227, 0.0605, 0.8292], ["O", 0.1886, 0.287, 0.8446], ["O", 0.8508, 0.8471, 0.8792], ["O", 0.9942, 0.8306, 0.1166], ["Ga", 0.3964, 0.643, 0.5035], ["O", 0.0927, 0.537, 0.6754], ["O", 0.8518, 0.2243, 0.2309], ["Ga", 0.3426, 0.8722, 0.2999], ["O", 0.3518, 0.4611, 0.2799], ["O", 0.4881, 0.7225, 0.6079], ["O", 0.0108, 0.2477, 0.0372], ["O", 0.4896, 0.0207, 0.0114], ["Y", 0.6236, 0.4562, 0.421], ["O", 0.2652, 0.5246, 0.8705], ["O", 0.4952, 0.3294, 0.4647], ["Ga", 0.7775, 0.1236, 0.3335], ["O", 0.2574, 0.1582, 0.0693], ["O", 0.3625, 0.9651, 0.4335], ["Ga", 0.0173, 0.4826, 0.5442], ["O", 0.4181, 0.7481, 0.2355], ["O", 0.2353, 0.9301, 0.0156], ["O", 0.4451, 0.1168, 0.5977], ["Y", 0.1402, 0.1215, 0.9229], ["O", 0.4201, 0.9914, 0.2217], ["Y", 0.0235, 0.9454, 0.3326], ["Ga", 0.1502, 0.83, 0.1115], ["O", 0.6563, 0.4049, 0.2346]]}, "structure_after_r2scan": {"lattice_angstrom": [[11.746, -0.094, 0.003], [-0.094, 11.513, -0.261], [0.003, -0.261, 11.725]], "sites_fractional": [["O", 0.1202, 0.7236, 0.8557], ["Ga", 0.4845, 0.0617, 0.8603], ["O", 0.6476, 0.2526, 0.0398], ["O", 0.99, 0.7782, 0.648], ["Ga", 0.0382, 0.9354, 0.6427], ["O", 0.6269, 0.1398, 0.2808], ["Y", 0.7785, 0.4354, 0.7475], ["Y", 0.5074, 0.9245, 0.5817], ["Ga", 0.5433, 0.8082, 0.8562], ["O", 0.3375, 0.5014, 0.5411], ["O", 0.3933, 0.3944, 0.7336], ["Ga", 0.8674, 0.9881, 0.8174], ["O", 0.8293, 0.3772, 0.9141], ["Y", 0.6315, 0.9514, 0.143], ["O", 0.2074, 0.1877, 0.6137], ["Y", 0.2172, 0.3938, 0.6881], ["Ga", 0.8331, 0.2997, 0.5201], ["Ga", 0.1516, 0.2179, 0.468], ["O", 0.7198, 0.2631, 0.6322], ["Y", 0.4547, 0.5437, 0.8503], ["O", 0.1841, 0.8753, 0.2558], ["O", 0.3165, 0.9158, 0.6493], ["O", 0.2135, 0.6843, 0.0787], ["O", 0.5228, 0.6121, 0.4016], ["O", 0.8989, 0.4571, 0.1507], ["Y", 0.8281, 0.1969, 0.9833], ["O", 0.7419, 0.7405, 0.5418], ["O", 0.0647, 0.1347, 0.3647], ["Ga", 0.742, 0.8937, 0.443], ["O", 0.7703, 0.1127, 0.8081], ["O", 0.8019, 0.3982, 0.4079], ["Ga", 0.92, 0.9526, 0.0558], ["O", 0.4243, 0.3786, 0.9853], ["O", 0.2161, 0.4305, 0.0787], ["O", 0.7775, 0.0219, 0.0659], ["O", 0.2905, 0.2458, 0.3898], ["O", 0.0261, 0.5174, 0.9883], ["Ga", 0.6363, 0.6637, 0.6259], ["Y", 0.2594, 0.8584, 0.8288], ["O", 0.8364, 0.1496, 0.47], ["O", 0.0035, 0.0411, 0.1697], ["Ga", 0.3573, 0.3953, 0.4244], ["Ga", 0.5883, 0.2636, 0.1843], ["O", 0.1278, 0.3717, 0.5104], ["Ga", 0.7845, 0.7142, 0.8658], ["Ga", 0.7699, 0.1044, 0.6428], ["Y", 0.4493, 0.1326, 0.3754], ["O", 0.9574, 0.5911, 0.4659], ["O", 0.8962, 0.8511, 0.4367], ["O", 0.6218, 0.817, 0.9913], ["O", 0.0872, 0.3333, 0.2402], ["Ga", 0.6317, 0.6782, 0.0669], ["O", 0.4045, 0.7363, 0.8511], ["O", 0.6835, 0.9956, 0.5622], ["Ga", 0.8679, 0.5053, 0.0041], ["Ga", 0.559, 0.3159, 0.9302], ["O", 0.7663, 0.6252, 0.9961], ["O", 0.5361, 0.2001, 0.8194], ["O", 0.9166, 0.3865, 0.6217], ["O", 0.7783, 0.965, 0.3002], ["Ga", 0.8139, 0.3811, 0.2519], ["Ga", 0.1526, 0.6053, 0.9522], ["O", 0.2881, 0.7344, 0.4506], ["Ga", 0.0525, 0.3995, 0.0987], ["Ga", 0.9001, 0.7234, 0.5226], ["O", 0.6526, 0.5051, 0.6068], ["O", 0.5834, 0.8693, 0.4064], ["O", 0.6446, 0.6948, 0.7869], ["O", 0.8751, 0.6077, 0.7848], ["Y", 0.3545, 0.5818, 0.1485], ["O", 0.961, 0.0504, 0.9328], ["Y", 0.5259, 0.2941, 0.6594], ["O", 0.1231, 0.977, 0.7683], ["Ga", 0.012, 0.1936, 0.215], ["Ga", 0.5499, 0.7399, 0.3176], ["O", 0.4428, 0.235, 0.2185], ["Y", 0.2727, 0.2985, 0.2009], ["O", 0.9044, 0.0119, 0.6657], ["O", 0.1115, 0.938, 0.5041], ["O", 0.5408, 0.9381, 0.7729], ["Ga", 0.2764, 0.3716, 0.9388], ["O", 0.6557, 0.7524, 0.2054], ["Ga", 0.3503, 0.0349, 0.0793], ["Ga", 0.2508, 0.8745, 0.5104], ["O", 0.6062, 0.4242, 0.8271], ["Ga", 0.0204, 0.6632, 0.7473], ["O", 0.5046, 0.593, 0.0372], ["Ga", 0.3055, 0.0839, 0.6715], ["O", 0.3267, 0.0631, 0.8287], ["O", 0.1857, 0.2846, 0.8448], ["O", 0.8542, 0.8517, 0.8855], ["O", 0.994, 0.8243, 0.1013], ["Ga", 0.3968, 0.6424, 0.5048], ["O", 0.096, 0.5423, 0.6781], ["O", 0.8505, 0.2242, 0.2271], ["Ga", 0.3364, 0.8755, 0.2902], ["O", 0.3507, 0.461, 0.285], ["O", 0.4927, 0.7253, 0.608], ["O", 0.0114, 0.2494, 0.0421], ["O", 0.491, 0.0244, 0.0097], ["Y", 0.6232, 0.4594, 0.4218], ["O", 0.2629, 0.5201, 0.8743], ["O", 0.5005, 0.3249, 0.4615], ["Ga", 0.7769, 0.121, 0.3248], ["O", 0.2576, 0.1599, 0.0664], ["O", 0.3599, 0.9605, 0.4289], ["Ga", 0.021, 0.4823, 0.5468], ["O", 0.4124, 0.7458, 0.2391], ["O", 0.2361, 0.9288, 0.0113], ["O", 0.4465, 0.1176, 0.595], ["Y", 0.1388, 0.1206, 0.9211], ["O", 0.4133, 0.9941, 0.2167], ["Y", 0.0187, 0.945, 0.3294], ["Ga", 0.1486, 0.8298, 0.1045], ["O", 0.6571, 0.4012, 0.2381]]}, "run_times": ["r²SCAN and HSE06 on the channel's crystal in our DFT code (4 atoms): 11 s on 16 vCPUs (Intel Xeon).", "melt, quench and vibrations of the glass with PET-MAD, 6 runs (115 atoms): 2,493 to 2,581 s each on 4 vCPUs (AMD EPYC).", "r²SCAN relaxation of the glass in our DFT code, 6 runs (115 atoms): 159 to 598 s each on 16 vCPUs (AMD EPYC, Intel Xeon).", "levels of the glass in our DFT code, once with HSE06 and twice with dielectric-dependent PBE0, 6 runs (115 atoms): 374 to 650 s each on 16 vCPUs (AMD EPYC).", "melt and quench of the insulator on the channel with PET-MAD, 10 runs (302 atoms): 751 to 1,780 s each on 16 vCPUs (AMD EPYC, Intel Xeon).", "r²SCAN relaxation of the stack in our DFT code, 10 runs (392 atoms): 358 to 1,134 s each on 16 vCPUs (AMD EPYC, Intel Xeon)."]}